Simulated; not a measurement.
{"film": "amorphous InGaZnO₄ of low density (5.24 g/cm³)", "defect": "one H in an oxygen vacancy", "method": "Plane-wave PAW DFT in VASP 6.6.1, with the potentials In_d, Ga_d_GW, Zn, O and H, at 450 eV, in a periodic amorphous cell of about 72 metal atoms, made self-consistent at the one k-point (¼, ¼, ¼). Each run begins with a rough one in PBEsol, which in a charged cell gives a BRMIX warning, as it starts from neutral atoms. Every run is a single point at a structure that r²SCAN relaxed in our DFT code, in a cell that a learned potential had quenched. A defect's structure is a minimum from a search about one site. It needn't be the lowest there, nor its charge the stable one. The cell has one defect for about 100 O, and a uniform background cancels any charge. Its O are matched to the perfect film's by the least movement, which also names any vacant site, and a distance from the defect is from the nearest of that site and its H. r²SCAN and LAK are meta-GGAs, and HSE06 is a screened hybrid. A shift is a core electron's binding energy, as XPS sees it, less its element's mean in the perfect cell. An initial-state shift has no hole, and is that of the depth of r²SCAN's 1s level, for the metals too. A shift with the hole comes from the cost in total energy of taking an electron from one atom's O 1s, In 3d, Ga 2p or Zn 2p shell and out of the cell, while the valence electrons relax, without spin, and the atoms and the other core electrons are held. That cost less the 1s level's depth is set against its mean over eight O, or two atoms of that metal, drawn at random from the perfect cell, and the difference is added to the initial-state shift. A defect's cell is aligned with the perfect one on the levels of the half of the atoms that lie furthest from the defect. The atoms described are any hydroxyl's O, the nearest metal to any H on metal and, where electrons are trapped, the nearby metal or pair of metals whose spheres gain most s electrons in r²SCAN. Beside an H, those must also match the metals that hold the electrons in our DFT code. If that leaves no O or no metal, the most changed one is added, which is that within 4 Å whose 1s level the defect moves most, up or down. In, Ga and Zn count as bonded to O within 2.65, 2.35 and 2.5 Å, and to H within 2.45, 2.2 and 2.25, and H to O within 1.3.", "film's_making": "The film is modelled by 8 cubic, periodic and stoichiometric cells of 168 atoms, with no surface and no hydrogen of their own. A learned potential cooled each from a melt, at 10 K/ps from 1,900 to 700 K, in a swollen box that it then released, which left it less dense, with wider voids. r²SCAN relaxed the cells to zero pressure, though a cube keeps a shear stress of about 1 GPa, and aged them: it put a vacancy (neutral, and +2) or a proton at each O, or a hydride beside each metal atom, relaxed, undid that and relaxed again, and kept any form that was over 0.04 eV lower with no O–O or metal–metal bond. A wider search can still find lower ones. A sputtered or ALD film isn't made so, and its structure may differ.", "known_errors": "An initial-state shift can have the wrong sign beside a defect: in our first 450 or so defects, r²SCAN's hole added 0.4 to 1.0 eV at a hydroxyl, and took 0.3 to 1.0 eV from a metal with trapped electrons, 0.2 ± 0.1 from a hydride's metal and 0.1 ± 0.2 from an O beside a vacancy. Beside a charged defect that was alone, with no free carriers, the shifts would be roughly 0.2 eV higher for each positive charge and lower for each negative one, which can be 100% of them, and that isn't added. The few drawn atoms leave the zero of the shifts with a hole unsure by about 0.04 eV, or 8% of a shift of 0.5 eV. In five defects' cells, a cutoff of 600 eV or four k-points moved r²SCAN's shifts by at most 0.01 eV, or 2% of their mean size. Between gases, such shifts were within about 5% of those of PySCF with all electrons, though each metal had only two or three gases. No larger cell was tried, and no second code has repeated a film.", "lab_check": "Against hydroxyls' measured O 1s shifts in eight crystalline hydroxides and oxyhydroxides, r²SCAN's were 14% (0.16 eV) off on average, mostly too small, which passes our bar of 25%. LAK's and HSE06's were 12% off. In amorphous InGaZnO₄, ZnGa₂O₄ and ZnAl₂O₄, seven separations of O 1s from a metal's line, less the same in that metal's own oxide, were 92% (0.23 eV) off in r²SCAN, which misses that bar, though the sources themselves scatter by 0.1 to 0.3 eV. The shifts of metal–metal bonds in GaSe and InSe had the right sign and were 33% too small, but are too few for a test. No shift at a vacancy or a hydride was checked.", "series": "XPS shifts: single H atoms in oxygen vacancies in amorphous InGaZnO₄ of low density (5.24 g/cm³)", "cell": {"name": "cell 7, site 77", "atoms_with_no_defect": "In24 Ga24 Zn24 O96", "side_Å": 13.43, "film's_density_g/cm³": 5.24}, "charge": "−1", "hydrogen_is": "H on metal", "metals_about_the_vacant_site_in_the_perfect_film": "InGaZn", "atoms_within_4_Å_of_the_defect_or_described_below,_by_their_numbers_in_this_cell,_xyz_in_Å": "the vacant site: -1.31 -0.31 -1.10; H 167: 0.00 0.00 0.00; In 6: -1.95 0.94 -1.49; Ga 36: 0.06 -1.36 -0.90; Zn 50: 1.74 0.54 0.19; Zn 57: -2.30 -1.58 -2.17; O 132: 1.27 0.35 2.10; O 97: 1.50 -0.66 -1.89; O 103: -0.03 -2.49 0.57; O 119: -0.69 -2.78 -1.93; O 72: 1.37 2.19 -0.70; In 18: 0.16 -1.39 2.33; O 118: -2.17 2.27 0.09; O 94: -1.76 -0.23 2.39; O 146: -0.51 1.76 -3.12; Zn 55: 1.38 1.28 -2.55; Zn 60: -1.90 1.63 1.95; O 83: -2.61 -0.94 -3.98; O 120: 3.15 -0.72 0.65; O 157: -3.82 -2.57 -1.54; O 126: -3.32 1.88 -2.86; Zn 63: -2.14 0.97 -4.22; O 130: -0.36 2.80 2.28; In 9: -0.18 3.72 0.30; O 147: -4.91 0.37 -0.07; Zn 71: -0.81 -4.05 -0.28; In 7: 0.38 1.33 3.71", "about_this_form": ["A wider search in r²SCAN has since found a lower form at this site and charge.", "Its H is bonded as at charge +1, and metals nearby trap the two further electrons. Except in Ga-rich films with no In, such forms nearly always lie over their site's form at +1 in HSE06, even with the Fermi level at the conduction edge."], "atoms": [{"line": "O 1s of atom 119", "is": "the most changed O within 4 Å", "neighbours_(and_how_many_O_each_metal_has)": "Ga at 1.91 Å (3 O), Zn at 1.93 Å (4 O), Zn at 2.02 Å (3 O), Zn at 2.09 Å (4 O)", "from_the_defect_Å": 2.68, "in_the_perfect_film": "Zn at 1.90 Å (4 O), Ga at 1.92 Å (4 O), Zn at 2.02 Å (4 O), Zn at 2.04 Å (4 O)", "moved_from_there_Å": 0.12, "initial-state_shift_in_r²SCAN_eV": 0.43, "of_which_the_change_from_the_perfect_film_eV": 0.33, "shift_with_the_hole_eV": {"r²SCAN": 0.05, "LAK": -0.01, "HSE06": 0.01}}, {"line": "Ga 2p of atom 36", "is": "the nearest metal to an H on metal", "neighbours": "O at 1.86, 1.89 and 1.91 Å; H at 1.63 Å; nearest metal Zn at 2.69 Å", "from_the_defect_Å": 1.63, "in_the_perfect_film": "O at 1.83, 1.83, 1.84 and 1.92 Å; nearest metal Zn at 2.71 Å", "moved_from_there_Å": 0.14, "initial-state_shift_in_r²SCAN_eV": 0.39, "of_which_the_change_from_the_perfect_film_eV": 0.55, "shift_with_the_hole_eV": {"r²SCAN": -0.04, "LAK": -0.07, "HSE06": -0.03}}, {"line": "In 3d of atom 6", "is": "a metal with a share of the trapped electrons", "neighbours": "O at 2.08, 2.15 and 2.33 Å; nearest metal Zn at 2.64 Å", "from_the_defect_Å": 1.46, "in_the_perfect_film": "O at 2.02, 2.05, 2.09 and 2.09 Å; nearest metal Zn at 2.84 Å", "moved_from_there_Å": 0.84, "s_electrons_gained_in_r²SCAN": 0.17, "initial-state_shift_in_r²SCAN_eV": 0.19, "of_which_the_change_from_the_perfect_film_eV": 0.23, "shift_with_the_hole_eV": {"r²SCAN": -0.42, "LAK": -0.39, "HSE06": -0.45}}, {"line": "Zn 2p of atom 57", "is": "a metal with a share of the trapped electrons", "neighbours": "O at 1.92, 1.94 and 2.02 Å; nearest metal In at 2.64 Å", "from_the_defect_Å": 1.94, "in_the_perfect_film": "O at 1.91, 1.92, 1.98 and 2.04 Å; nearest metal Ga at 2.71 Å", "moved_from_there_Å": 0.16, "s_electrons_gained_in_r²SCAN": 0.05, "initial-state_shift_in_r²SCAN_eV": 0.54, "of_which_the_change_from_the_perfect_film_eV": 0.83, "shift_with_the_hole_eV": {"r²SCAN": -0.2, "LAK": -0.26, "HSE06": -0.27}}], "other_atoms_within_4_Å": {"columns": "the atom (and its neighbours), its distance from the defect in Å, its initial-state shift in r²SCAN, and the change in that from the perfect film, in eV", "rows": ["Zn 50 (4 O and 1 H, was 4 O) 1.84 0.24 0.36", "O 132 (In2Zn2, was In2Zn) 2.48 -0.57 0.28", "O 97 (Ga2Zn2, was Ga2Zn) 2.51 0.40 -0.02", "O 103 (InGaZn) 2.56 -0.17 0.11", "O 72 (In2Zn2) 2.68 -0.18 0.02", "In 18 (5 O) 2.72 0.07 0.30", "O 118 (In3Zn) 2.97 0.14 -0.10", "O 94 (InGaZn) 2.98 0.14 0.22", "O 146 (In2Zn2) 3.00 0.18 -0.16", "Zn 55 (4 O) 3.16 0.08 0.01", "Zn 60 (4 O) 3.17 0.23 -0.01", "O 83 (GaZn2) 3.22 -0.46 -0.09", "O 120 (GaZn2, was InGaZn) 3.29 -0.60 -0.19", "O 157 (In2Zn) 3.41 -0.36 -0.10", "O 126 (In2Zn) 3.45 -0.46 -0.26", "Zn 63 (4 O) 3.47 0.05 -0.12", "O 130 (In2GaZn) 3.63 0.00 0.05", "In 9 (6 O) 3.74 -0.20 -0.24", "O 147 (In2Ga) 3.81 -0.09 -0.04", "Zn 71 (4 O) 3.86 0.26 0.04", "In 7 (5 O) 3.96 -0.43 0.04"]}, "initial-state_shifts_in_r²SCAN_of_the_cell's_95_O": {"mean_change_from_the_perfect_film_of_the_14_within_4_Å_eV": 0.0, "greatest_eV": {"here": 0.9, "at_the_same_sites_in_the_perfect_film": 0.86}, "number_over_+0.8_eV": {"here": 3, "at_the_same_sites_in_the_perfect_film": 1}}, "rough_addition_to_the_shifts_beside_the_defect_if_it_were_alone,_with_no_background_or_free_carriers,_as_a_point_charge_in_the_film's_calculated_static_permittivity_eV": -0.25, "mean_seconds_for_one_hole_on_16_vCPUs,_with_the_last_two_starting_from_r²SCAN's_orbitals": {"the start in PBEsol": 288, "r²SCAN": 448, "LAK": 537, "HSE06": 2624}, "run_times": ["r²SCAN ground state, with core levels and field gradients, in VASP, 2 runs (168 atoms): 525 to 771 s each on 16 vCPUs (AMD EPYC, Intel Xeon).", "single points with a core hole in r²SCAN, then LAK, then HSE06, in VASP, 4 runs (168 atoms): 3,051 to 5,454 s each on 16 vCPUs (AMD EPYC, Intel Xeon).", "LAK ground state, with core levels and field gradients, in VASP (168 atoms): 773 s on 16 vCPUs (Intel Xeon).", "HSE06 ground state, with core levels and field gradients, in VASP (168 atoms): 2,273 s on 16 vCPUs (AMD EPYC)."]}